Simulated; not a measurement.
{"formula": "GaAl4Sb5", "space_group": "Imm2", "property": "point defect", "of": {"defect": "Sb vacancy", "site": ["Sb", "2b", 0, 0.5, 0.7476]}, "method": {"name": "r²SCAN+rVV10 supercell at one k-point, searched from several starting structures in PBEsol, corrected for its size, and set against HSE06's band edges", "program": "VASP 6.6.1, with our DFT code for the band edges and the permittivity, and pydefect 0.10.1 for the correction", "known_error": "Seven anion vacancies' levels were 0.6 eV from measured ones on average; formation energies were 0.5 eV off for Schottky and Frenkel pairs, nearly all in halides, and a like calculation of neutral oxygen vacancies was 0.8 eV off."}, "notes": ["Charges from +3 to −3 were calculated, in a supercell of 50 atoms whose images lie 10.7 Å apart. There, at one mean-value k-point, away from Γ, VASP relaxed 23 defect structures with PBEsol, and then, with r²SCAN+rVV10, the best at each charge that the defect held. A relaxation stops, often at its first step in the second functional, once it is predicted to gain under 4 meV more in the first or 8 meV in the second, and that gain is counted. One that runs out of steps may have up to 50 meV left. The size correction (after Kumagai and Oba) uses a static permittivity of 12.2 to 12.3 by axis. Of three sites it is on the one that is lowest at a charge of +3, by 0.18 and 0.32 eV in PBEsol. Its other charges were started only there, and on another site its levels may differ.", "The remaining notes are on the crystal's structure and ground state.", "The gap in r²SCAN+rVV10 is typically 20 to 30% too narrow, by our tests.", "With spin–orbit coupling a gap in r²SCAN+rVV10 is usually too narrow, so it needn't be nearer the real one than the gap without."], "values": {"host_band_gap_eV": 1.6, "stable_charges": [1, -1, -3], "further_charges_may_be_stable": true, "transition_levels": [{"charges": "+1/-1", "above_valence_band_eV": 0.61, "below_conduction_band_eV": 0.99}, {"charges": "-1/-3", "above_valence_band_eV": 0.96, "below_conduction_band_eV": 0.64}], "formation_energy_with_fermi_level_at_valence_band_top_eV": {"+3": 2.85, "+2": 2.96, "+1": 2.41, "0": 3.04, "-1": 3.62, "-2": 4.79, "-3": 5.54}, "formation_energy_with_fermi_level_in_mid_gap_eV": 2.83, "growth_for_these_energies": {"favours_the_defect": "most", "chemical_potentials_from_elements_at_0_K_eV": {"Sb": -0.41}, "in_equilibrium_with": ["elemental Ga", "solid AlSb from the Materials Project"]}, "opposite_growth": {"chemical_potentials_from_elements_at_0_K_eV": {"Sb": 0.0}, "in_equilibrium_with": ["elemental Sb"], "adds_to_formation_energy_eV": 0.41}, "capture_of_a_carrier": {"charge_before": -2, "captures": "electron", "zero_phonon_line_eV": 0.86, "relaxation_energy_eV": 0.12, "mean_phonon_energy_meV": 26, "huang_rhys_factor": 4.7, "classical_barrier_to_nonradiative_capture_eV": 1.11, "emission_peak_if_radiative_eV": 0.73, "emission_width_at_300_K_eV": 0.19}}, "structure": {"cell": {"a": 4.35, "b": 21.729, "c": 6.142}, "sites": [["Ga", "2a", 0, 0, 0], ["Al", "4d", 0, 0.1996, 0.0005], ["Al", "4d", 0, 0.4004, 0.0001], ["Sb", "2b", 0, 0.5, 0.7476], ["Sb", "4d", 0, 0.0994, 0.7503], ["Sb", "4d", 0, 0.2999, 0.7506]], "relaxed_in": "r²SCAN+rVV10", "starting_structure": "a calculated one from the Materials Project"}, "ground_state": {"method": "r²SCAN+rVV10", "program": "our DFT code", "energy_above_hull_meV_per_atom": 1, "magnetic_order": "none"}, "notes_on_the_results": {"notes": ["Aligned by the mean electrostatic potential, HSE06's valence-band top lies 0.19 eV below r²SCAN+rVV10's, and its conduction-band bottom 0.15 eV above r²SCAN+rVV10's, whose gap is 1.26 eV with the supercell's settings. These values leave out spin–orbit coupling, which narrows the ground state's gap by 0.22 eV. Unless it is said below, a deep level stays put while those edges move, so its depth changes by that edge's shift.", "The level (+1/−1) takes more than one electron at once, but there the charge 0 lies 0.03 eV higher, so near that a negative U isn't shown. The level (−1/−3) takes more than one electron at once (negative U), and there the charge −2 lies 0.21 eV higher.", "At a charge of +1, its 2 nearest Ga (at first 2.65 Å away) move about 0.35 Å outwards, and its 2 nearest Al (at first 2.66 Å away) move about 0.6 Å inwards. At a charge of −1, its 2 nearest Ga (at first 2.65 Å away) move about 0.5 Å inwards, and its 2 nearest Al (at first 2.66 Å away) move about 0.55 Å inwards. At a charge of −3, one Al atom nearby moves 2.6 Å, into the empty site, and then has 2 Ga at 2.50 Å and 1 Al at 2.55 Å.", "At a charge of +3 it or the atoms near it can rearrange, but the best such structure that was found misses being stable by 0.44 eV where it comes nearest: its 2 nearest Ga (at first 2.65 Å away) move about 0.55 Å outwards, and its 2 nearest Al (at first 2.66 Å away) move about 0.55 Å outwards.", "These energies put the crystal 1 meV per atom above its competing phases of other formulas, which is within the functional's error, so it is taken as level with them, which narrows the chemical potentials' range or fixes them.", "At a charge of −2 the defect can capture an electron from the conduction-band bottom, which frees 0.86 eV. The atoms then move, by 2.0 amu^½ Å in mass-weighted distance, and give 0.12 eV to phonons, so the emission peaks at 0.73 eV. Of that relaxation, 0.03 eV is the correction for the cell's size, mostly for the ions' polarisation beyond it. The motion and its forces are only those within the cell. By the forces that set off that motion, the phonons' mean energy is 26 meV, and so the Huang–Rhys factor is 4.7. That makes the band 0.13 eV wide at half its height in the cold, and 0.19 eV at 300 K. The two states' parabolas cross 1.1 eV up, which is the classical barrier to capture without light. Any error in HSE06's gap passes into these energies. This capture is at the level (−2/−3), 0.74 eV above the valence-band top and 0.86 eV below the conduction-band bottom. That isn't among the levels above, since the state at a charge of −2 misses being stable by 0.21 eV where it comes nearest. In that state, with one unpaired electron and 33% of the atoms' spin on two Sb, one Al atom nearby moves 2.5 Å, into the empty site, and then has 2 Ga at 2.54 Å and 1 Al at 2.56 Å. Stiff modes rule the phonons' mean energy, so the Huang–Rhys factor is a lower bound. In our tests in GaN, this method's emission peaks were 0.15 to 0.9 eV too low.", "At a charge of +2, where it isn't stable, the last carriers may be the band's own, which only so small a cell holds near the defect. The size correction reaches 1.8 eV, so the energy at a charge of −3 is less sure. At a charge of −3 it has in effect become Al on Sb's site beside a vacancy of Al. No barrier to that change was calculated, so a plain vacancy may persist, with other levels. Only the nearest neighbours are listed, so longer bonds may be left out."]}, "run_times": {"this_property": ["Our DFT code, r²SCAN single point, 2 runs (10 atoms): 7 s (36 k-points) and 18 s (200 k-points) on 4 vCPUs (Intel Xeon).", "Our DFT code, r²SCAN single point with band energies, 4 runs (10 atoms): from 9 s (36 k-points, bands at 10 k-points) to 20 s (36 k-points, bands at 62 k-points) on 4 vCPUs, summing to 60 s.", "Our DFT code, HSE06 single point with band energies (10 atoms, 64 k-points, bands at 3 k-points): 2.0 min on 16 vCPUs (AMD EPYC).", "Our DFT code, r²SCAN DFPT Γ-point phonons, permittivity and Born charges with their ground state (10 atoms, 64 k-points, 432-point k-mesh for the density and further k-points of its own for the field's response): 2.0 min on 16 vCPUs (AMD EPYC).", "pydefect, finite-size charge corrections, 28 runs: 2 to 3 s each on 4 vCPUs, summing to 62 s.", "Its runs, timed or not, include those on the perfect crystal, and any on an element, but not those behind its hull of competing phases."]}}